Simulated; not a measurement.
{"formula": "SrRuN3", "space_group": "P2/m", "property": "lattice thermal conductivity", "of": {"temperature_K": 600}, "method": {"name": "the phonons' Boltzmann equation with three-phonon, four-phonon and isotope scattering but none by electrons, and wave-like tunnelling between branches, on forces from r²SCAN", "program": "The DFT code, phono3py 4.13 and FourPhonon 1.3, with our own scripts for the force constants", "known_error": "In our test on six metals, against the lattice's part in published calculations that have the electrons' scattering, three came within 15% and three were about 2 to 4 times too high, and four carbides and nitrides that we checked for their high values were 4 to 9 times too high."}, "notes": ["The crystal is taken as perfectly ordered, and any mixing of its elements on one kind of site, as in a solid solution, would usually lower the conductivity, and greatly if their masses differ widely.", "The conductivity is a mean over directions, for the perfect lattice as it is at 0 K, whether or not that survives to this temperature.", "The force constants were fitted to the forces in 142 randomly displaced supercells, without the long-range forces of Born charges, which need a gap.", "In r²SCAN the crystal has no gap, or one of under 0.1 eV. Heat that electrons carry, which is most of a good metal's, is left out, and so is their scattering of phonons. In our test, InAs, InSb and black phosphorus, whose calculated gaps are under 0.1 eV, came within 13% of their measured conductivities. Cu, TiC and θ-TaN came within 15% of the lattice's part in published calculations that have that scattering, but W was 4 times as high. Al was about 2 to 3.5 times as high as published even without it. TiN, HfN, TaC and NbC, which were checked for their high values, were 4 to 9 times as high as published lattice parts.", "The strongest bonds set the cubic forces' share, which says little of a loosely held atom.", "The carriers' medians are weighted by the heat that each mode carries, and that of the free path needn't be the product of the other two. These medians follow whichever modes still carry the heat, so more scattering can raise them.", "Branches are counted from the lowest at each wavevector.", "The phonons' mesh has 945 wavevectors, and a listed mode's share of the heat is that of all its equivalent wavevectors together. The modes nearest Γ also stand for the longer waves that the mesh misses, so their shares, and those of the lowest frequencies, depend on the mesh. The four-phonon rates are sampled at random, so the lifetime and share of a mode that is scattered mostly that way can be far off.", "Tunnelling between branches is in the conductivity, and is left out of the shares of the heat and of the medians.", "An element's sites are numbered in the order in which the structure lists them.", "The heat capacity and the diffusivity too are the vibrations' alone.", "The supercells' electrons are smeared by 0.2 eV, which weakens any anomaly that comes from the Fermi surface.", "Wavevectors q are in the reciprocal axes of the conventional cell."], "caution": "Some of these results are doubtful; see the notes after them.", "structure": {"cell": {"a": 5.62, "b": 3.772, "c": 7.297, "beta": 109.15}, "sites": [["Sr", "2m", 0.1726, 0, 0.8025], ["Ru", "2n", 0.3186, 0.5, 0.1841], ["N", "1b", 0, 0.5, 0], ["N", "1e", 0.5, 0.5, 0], ["N", "2n", 0.2495, 0.5, 0.4156], ["N", "2n", 0.3002, 0.5, 0.5891]], "relaxed_in": "r²SCAN", "starting_structure": "a calculated one from the Alexandria database"}, "values": {"conductivity_W_per_m_K": 1.7, "conductivity_by_axis_W_per_m_K": {"a": 2.1, "b": 1.1, "c": 2.0}, "principal_conductivities_W_per_m_K": [1.1, 1.9, 2.1], "isotopically_pure_conductivity_W_per_m_K": 1.7, "conductivity_in_100_nm_grains_W_per_m_K": 1.5, "conductivity_by_axis_within_one_100_nm_grain_W_per_m_K": {"a": 1.9, "b": 0.92, "c": 1.8}, "frequency_below_which_heat_is_carried_in_100_nm_grains_cm-1": {"50%": 63, "90%": 228}, "percent_of_heat_by_the_lowest_three_branches_in_100_nm_grains": 72, "lattice_thermal_diffusivity_mm2_per_s": 0.67, "isochoric_heat_capacity_MJ_per_m3_K": 2.56, "heat_carriers": {"median_free_path_nm": 7.5, "median_speed_km_per_s": 2.6, "median_lifetime_ps": 2.5, "percent_of_heat_capacity_that_carries_half_the_heat": 1.2}, "frequency_below_which_heat_is_carried_cm-1": {"50%": 57, "90%": 210}, "percent_of_heat_by_frequency_cm-1": {"0 to 50": 41, "50 to 100": 35, "100 to 150": 11, "150 to 200": 2, "200 to 250": 2, "250 to 300": 1, "300 to 350": 2, "350 to 400": 1, "over 400": 4}, "percent_of_heat_by_branch": {"1": 26, "2": 28, "3": 22, "4": 3, "5": 2, "6": 2, "7 to 30": 17}, "modes_that_carry_the_most_heat": [{"branch": 3, "at": "q = (0, 1/15, 0)", "equivalent_wavevectors": 2, "frequency_cm-1": 23, "speed_km_per_s": 3.8, "lifetime_ps": 31, "percent_of_heat": 3.1}, {"branch": 3, "at": "q = (1/9, 1/15, 0)", "equivalent_wavevectors": 4, "frequency_cm-1": 46, "speed_km_per_s": 5.4, "lifetime_ps": 4.9, "percent_of_heat": 1.9}, {"branch": 2, "at": "q = (1/9, 1/15, −1/7)", "equivalent_wavevectors": 4, "frequency_cm-1": 31, "speed_km_per_s": 3.8, "lifetime_ps": 9.5, "percent_of_heat": 1.8}, {"branch": 2, "at": "q = (1/9, 0, 0)", "equivalent_wavevectors": 2, "frequency_cm-1": 25, "speed_km_per_s": 3.7, "lifetime_ps": 17, "percent_of_heat": 1.8}, {"branch": 2, "at": "q = (1/9, 0, −1/7)", "equivalent_wavevectors": 2, "frequency_cm-1": 30, "speed_km_per_s": 3.8, "lifetime_ps": 15, "percent_of_heat": 1.8}, {"branch": 3, "at": "q = (1/9, 0, 0)", "equivalent_wavevectors": 2, "frequency_cm-1": 42, "speed_km_per_s": 5.8, "lifetime_ps": 6.5, "percent_of_heat": 1.8}, {"branch": 3, "at": "q = (0, 1/15, 1/7)", "equivalent_wavevectors": 4, "frequency_cm-1": 51, "speed_km_per_s": 5.9, "lifetime_ps": 3.5, "percent_of_heat": 1.6}, {"branch": 2, "at": "q = (1/9, 1/15, 0)", "equivalent_wavevectors": 4, "frequency_cm-1": 28, "speed_km_per_s": 3.4, "lifetime_ps": 9.2, "percent_of_heat": 1.4}], "heat_capacity_weighted_anharmonic_linewidth_percent_of_frequency": 5.9, "cubic_forces_at_classical_thermal_displacements_percent_of_harmonic": 25, "four_phonon_percent_of_heat_carrying_phonons_scattering": 16, "tunnelling_percent_of_conductivity": 16}, "ground_state": {"method": "r²SCAN", "program": "dft", "energy_above_hull_meV_per_atom": 60, "magnetic_order": "none"}, "notes_on_the_results": {"notes": ["The direction of the lowest principal value lies along b.", "The conductivity would be 20% higher without four-phonon scattering, and 1% lower in the relaxation-time approximation.", "Our own correction for the longest sound waves, which phono3py's mesh samples poorly, gives 10% of the conductivity.", "The grains' walls are taken to scatter every phonon. The conductivity in grains includes 0.28 W/(m K) of tunnelling, which was calculated again with the walls' scattering added to the modes' widths. The values by axis within one grain include tunnelling.", "Tunnelling isn't calculated again for the mean values without four-phonon scattering and with one isotope of each element, but is held at 0.28 W/(m K).", "By the fitted force constants, the lowest optical mode at Γ is 102 cm⁻¹, moving the atoms mostly along b, with 82% of its kinetic energy on Sr and 18% on N (12% on N4); and the lowest mode of the waves that double the cell, at q = (1/2, 1/2, 1/2), is 28 cm⁻¹, with 49% of its kinetic energy on Ru, 32% on Sr and 19% on N. Under 40 cm⁻¹ the fit can be off by tens of cm⁻¹, and can hide a weak instability. A mode can be low because its atoms are heavy, so these shares needn't show which atom is held most loosely.", "At 600 K its phonons are strongly damped. Heat then also shifts their frequencies, which is left out, and can change the value by a third or more.", "A separate calculation of its harmonic spectrum, by frozen waves, found no imaginary mode at its own wavevectors."]}, "run_times": {"this_property": ["Drawing of randomly displaced supercells: 2 s on 4 vCPUs (AMD EPYC).", "r²SCAN single point, 146 runs: from 14 s (30 atoms, 56 k-points) to 75 s (50 atoms, 42 k-points) on 16 vCPUs (Intel Xeon), summing to 74 min.", "phono3py and FourPhonon, phonon Boltzmann transport with three-phonon scattering and randomly sampled four-phonon processes, after a fit of force constants to given forces (10 atoms, 945 three-phonon q-points): 6.1 min on 16 vCPUs (Intel Xeon).", "Together these used 21 vCPU-hours."]}}